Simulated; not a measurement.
{"formula": "ScSiTe3", "space_group": "P-31m", "property": "lattice thermal conductivity", "of": {"temperature_K": 600}, "method": {"name": "the phonons' Boltzmann equation with three-phonon, four-phonon and isotope scattering, and wave-like tunnelling between branches, on forces from r²SCAN+rVV10", "program": "The DFT code, phono3py 4.13 and FourPhonon 1.3, with our own scripts for the force constants", "known_error": "In our test of r²SCAN+rVV10 near 300 K on 14 crystals of layers or chains, and none of molecules, it was typically a factor of 1.4 from the measured value, and mostly too high."}, "notes": ["The crystal is taken as perfectly ordered, and any mixing of its elements on one kind of site, as in a solid solution, would usually lower the conductivity, and greatly if their masses differ widely.", "The conductivity is a mean over directions, for the perfect lattice as it is at 0 K, whether or not that survives to this temperature.", "The force constants were fitted to the forces in 96 randomly displaced supercells, with Born charges found by perturbation theory with r²SCAN.", "Across weak bonds the value is the least sure: in three layered crystals, other random supercells moved it by 11 to 24%, and the ratio of the best direction to the worst by up to 37%.", "The strongest bonds set the cubic forces' share, which says little of a loosely held atom.", "The carriers' medians are weighted by the heat that each mode carries, and that of the free path needn't be the product of the other two. These medians follow whichever modes still carry the heat, so more scattering can raise them.", "The carriers' speed along a direction is only its part that way, and the figures that name no direction are of the mean.", "Branches are counted from the lowest at each wavevector.", "The phonons' mesh has 1,089 wavevectors, and a listed mode's share of the heat is that of all its equivalent wavevectors together. The modes nearest Γ also stand for the longer waves that the mesh misses, so their shares, and those of the lowest frequencies, depend on the mesh.", "Tunnelling between branches is in the conductivity, and is left out of the shares of the heat and of the medians.", "The grains' walls are taken to scatter every phonon. The values by axis within one grain have the bulk crystal's tunnelling.", "Wavevectors q are in the reciprocal axes of the conventional cell.", "The values leave out spin–orbit coupling.", "The remaining notes are on the crystal's structure and ground state.", "Without spin–orbit coupling, a narrow gap in r²SCAN+rVV10 of a compound of Sb, Te, Hg or Tl can be too wide as well as too narrow.", "With spin–orbit coupling a gap in r²SCAN+rVV10 is usually too narrow, so it needn't be nearer the real one than the gap without."], "caution": "Some of these results are doubtful; see the notes after them.", "values": {"conductivity_W_per_m_K": 2.4, "conductivity_by_axis_W_per_m_K": {"a": 3.2, "b": 3.2, "c": 0.66}, "isotopically_pure_conductivity_W_per_m_K": 2.4, "conductivity_in_100_nm_grains_W_per_m_K": 1.7, "conductivity_by_axis_within_one_100_nm_grain_W_per_m_K": {"a": 2.3, "b": 2.3, "c": 0.46}, "frequency_below_which_heat_is_carried_in_100_nm_grains_cm-1": {"50%": 41, "90%": 78}, "percent_of_heat_by_the_lowest_three_branches_in_100_nm_grains": 75, "lattice_thermal_diffusivity_mm2_per_s": 1.8, "isochoric_heat_capacity_MJ_per_m3_K": 1.33, "heat_carriers": {"median_free_path_nm": 31, "median_speed_km_per_s": 1.9, "median_lifetime_ps": 14, "percent_of_heat_capacity_that_carries_half_the_heat": 1.6}, "heat_carriers_along_the_best_direction": {"median_speed_km_per_s": 1.7, "median_lifetime_ps": 13, "percent_of_heat_capacity_that_carries_half_the_heat": 1.1}, "heat_carriers_along_the_worst_direction": {"median_speed_km_per_s": 1.1, "median_lifetime_ps": 21, "percent_of_heat_capacity_that_carries_half_the_heat": 0.34}, "frequency_below_which_heat_is_carried_cm-1": {"50%": 38, "90%": 70}, "percent_of_heat_by_frequency_cm-1": {"0 to 20": 17, "20 to 30": 19, "30 to 40": 19, "40 to 50": 18, "50 to 60": 9, "60 to 70": 8, "70 to 80": 4, "80 to 90": 1, "over 90": 5}, "percent_of_heat_by_branch": {"1": 21, "2": 27, "3": 33, "4": 6, "5": 3, "6": 1, "7 to 30": 9}, "modes_that_carry_the_most_heat": [{"branch": 3, "at": "q = (1/11, 0, 0)", "equivalent_wavevectors": 6, "frequency_cm-1": 20, "speed_km_per_s": 3.9, "lifetime_ps": 54, "percent_of_heat": 4.7}, {"branch": 3, "at": "q = (1/11, 0, 1/9)", "equivalent_wavevectors": 12, "frequency_cm-1": 22, "speed_km_per_s": 3.5, "lifetime_ps": 32, "percent_of_heat": 4.4}, {"branch": 2, "at": "q = (1/11, 0, 1/9)", "equivalent_wavevectors": 12, "frequency_cm-1": 14, "speed_km_per_s": 2.3, "lifetime_ps": 51, "percent_of_heat": 3.1}, {"branch": 2, "at": "q = (1/11, 0, 0)", "equivalent_wavevectors": 6, "frequency_cm-1": 12, "speed_km_per_s": 2.5, "lifetime_ps": 60, "percent_of_heat": 2.1}, {"branch": 1, "at": "q = (1/11, 0, 1/9)", "equivalent_wavevectors": 12, "frequency_cm-1": 13, "speed_km_per_s": 1.8, "lifetime_ps": 56, "percent_of_heat": 1.9}, {"branch": 3, "at": "q = (2/11, 0, 1/9)", "equivalent_wavevectors": 12, "frequency_cm-1": 39, "speed_km_per_s": 3.3, "lifetime_ps": 17, "percent_of_heat": 1.6}, {"branch": 3, "at": "q = (1/11, 1/11, 0)", "equivalent_wavevectors": 6, "frequency_cm-1": 34, "speed_km_per_s": 3.7, "lifetime_ps": 21, "percent_of_heat": 1.3}, {"branch": 3, "at": "q = (1/11, 1/11, 1/9)", "equivalent_wavevectors": 6, "frequency_cm-1": 34, "speed_km_per_s": 3.5, "lifetime_ps": 24, "percent_of_heat": 1.3}], "heat_capacity_weighted_anharmonic_linewidth_percent_of_frequency": 2.7, "that_linewidth_without_four_phonon_scattering_percent": 1.6, "cubic_forces_at_classical_thermal_displacements_percent_of_harmonic": 26, "four_phonon_percent_of_heat_carrying_phonons_scattering": 11, "tunnelling_percent_of_conductivity": 5}, "structure": {"cell": {"a": 7.023, "c": 7.161}, "sites": [["Sc", "2c", "1/3", "2/3", 0], ["Si", "2e", 0, 0, 0.1596], ["Te", "6k", 0.3433, 0, 0.2591]], "relaxed_in": "r²SCAN+rVV10", "starting_structure": "a guess, made by putting other elements into another crystal's structure, and relaxing or resizing it with learned potentials"}, "ground_state": {"method": "r²SCAN+rVV10", "program": "dft", "energy_above_hull_meV_per_atom": 0, "magnetic_order": "none"}, "notes_on_the_results": {"notes": ["The conductivity would be 14% higher without four-phonon scattering, and 5% lower in the relaxation-time approximation.", "Our own correction for the longest sound waves, which phono3py's mesh samples poorly, gives 8% of the conductivity.", "Tunnelling isn't calculated again for the mean values without four-phonon scattering, with one isotope of each element and in grains, but is held at 0.11 W/(m K).", "By the fitted force constants, the lowest optical mode at Γ is 58 cm⁻¹, moving the atoms mostly perpendicular to c, with 87% of its kinetic energy on Te and 13% on Sc; and the lowest mode of the waves that double the cell, at A, is 21 cm⁻¹, moving the atoms mostly perpendicular to c, with 84% of its kinetic energy on Te and 10% on Sc. Under 40 cm⁻¹ the fit can be off by tens of cm⁻¹, and can hide a weak instability.", "A separate calculation of its harmonic spectrum, by frozen waves, found no imaginary mode at its own wavevectors."]}, "run_times": {"this_property": ["Drawing of randomly displaced supercells: 2 s on 4 vCPUs (AMD EPYC).", "r²SCAN+rVV10 single point, 100 runs: from 8 s (30 atoms, 9 k-points) to 25 s (50 atoms, 12 k-points) on 16 vCPUs, summing to 25 min.", "r²SCAN DFPT permittivity and Born charges with their ground state (10 atoms, 81 k-points, further k-points of its own for the field's response): 32 s on 16 vCPUs (AMD EPYC).", "phono3py and FourPhonon, phonon Boltzmann transport with three-phonon scattering and randomly sampled four-phonon processes, after a fit of force constants to given forces (10 atoms, 1,089 three-phonon q-points): 4.5 min on 16 vCPUs (AMD EPYC).", "Together these used 8.0 vCPU-hours."]}}